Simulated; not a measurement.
{"formula": "CaAl2O4", "space_group": "P2_1", "property": "electric field gradients and quadrupole couplings", "method": {"name": "r²SCAN", "program": "dft", "known_error": "In our tests on 74 crystals, 83 quadrupole couplings of various elements lay typically 10% from the measured ones, and within 25% four times in five, though small ones can be far off."}, "notes": ["The gradients are for atoms at rest. Vzz is the tensor's principal value of largest size. A coupling is the size of eQVzz/h, for the isotope's tabulated quadrupole moment Q (Stone, IAEA, INDC(NDS)-0833, 2021). A site's number counts its element's sites in the structure's order.", "The remaining notes are on the crystal's structure and ground state.", "The gap in r²SCAN is typically 20 to 30% too narrow, by our tests."], "caution": "Some of these results are doubtful; see the notes after them.", "values": {"sites": {"Ca1": {"Vzz_1e21_V_per_m2": 2.79, "asymmetry": 0.7, "isotope": "43Ca", "quadrupole_coupling_size_MHz": 2.75, "highest_NQR_line_MHz": 0.559}, "Ca2": {"Vzz_1e21_V_per_m2": -4.28, "asymmetry": 0.3, "isotope": "43Ca", "quadrupole_coupling_size_MHz": 4.22, "highest_NQR_line_MHz": 0.896}, "Al1": {"Vzz_1e21_V_per_m2": 0.64, "asymmetry": 0.61, "Vzz_axis": "at 84° to its shortest bond (to O)", "isotope": "27Al", "quadrupole_coupling_size_MHz": 2.27, "highest_NQR_line_MHz": 0.639}, "Al2": {"Vzz_1e21_V_per_m2": -0.76, "asymmetry": 0.21, "Vzz_axis": "at 26° to its shortest bond (to O)", "isotope": "27Al", "quadrupole_coupling_size_MHz": 2.68, "highest_NQR_line_MHz": 0.797}, "Al3": {"Vzz_1e21_V_per_m2": 1.23, "asymmetry": 0.58, "Vzz_axis": "at 78° to its shortest bond (to O)", "isotope": "27Al", "quadrupole_coupling_size_MHz": 4.35, "highest_NQR_line_MHz": 1.23}, "Al4": {"Vzz_1e21_V_per_m2": -0.73, "asymmetry": 0.47, "Vzz_axis": "at 13° to its shortest bond (to O)", "isotope": "27Al", "quadrupole_coupling_size_MHz": 2.58, "highest_NQR_line_MHz": 0.745}, "O1": {"Vzz_1e21_V_per_m2": 2.72, "asymmetry": 0.5, "isotope": "17O", "quadrupole_coupling_size_MHz": 1.69, "highest_NQR_line_MHz": 0.484}, "O2": {"Vzz_1e21_V_per_m2": 2.69, "asymmetry": 0.77, "isotope": "17O", "quadrupole_coupling_size_MHz": 1.67, "highest_NQR_line_MHz": 0.458}, "O3": {"Vzz_1e21_V_per_m2": 2.99, "asymmetry": 0.58, "isotope": "17O", "quadrupole_coupling_size_MHz": 1.85, "highest_NQR_line_MHz": 0.526}, "O4": {"Vzz_1e21_V_per_m2": -2.0, "asymmetry": 0.94, "isotope": "17O", "quadrupole_coupling_size_MHz": 1.24, "highest_NQR_line_MHz": 0.331}, "O5": {"Vzz_1e21_V_per_m2": -2.89, "asymmetry": 0.71, "isotope": "17O", "quadrupole_coupling_size_MHz": 1.79, "highest_NQR_line_MHz": 0.497}, "O6": {"Vzz_1e21_V_per_m2": 2.33, "asymmetry": 0.65, "isotope": "17O", "quadrupole_coupling_size_MHz": 1.44, "highest_NQR_line_MHz": 0.403}, "O7": {"Vzz_1e21_V_per_m2": 2.67, "asymmetry": 0.29, "isotope": "17O", "quadrupole_coupling_size_MHz": 1.65, "highest_NQR_line_MHz": 0.488}, "O8": {"Vzz_1e21_V_per_m2": -1.82, "asymmetry": 0.96, "isotope": "17O", "quadrupole_coupling_size_MHz": 1.13, "highest_NQR_line_MHz": 0.301}}}, "structure": {"cell": {"a": 5.072, "b": 8.63, "c": 8.19, "beta": 94.89}, "sites": [["Ca", "2a", 0.2027, 0, 0.0306], ["Ca", "2a", 0.2625, 0.0062, 0.4693], ["Al", "2a", 0.1997, 0.6792, 0.3208], ["Al", "2a", 0.2105, 0.683, 0.7125], ["Al", "2a", 0.2857, 0.343, 0.8149], ["Al", "2a", 0.2817, 0.3528, 0.2034], ["O", "2a", 0.0591, 0.8145, 0.8369], ["O", "2a", 0.08, 0.4966, 0.7399], ["O", "2a", 0.0911, 0.1743, 0.8142], ["O", "2a", 0.0943, 0.7347, 0.5117], ["O", "2a", 0.3624, 0.5008, 0.3451], ["O", "2a", 0.3806, 0.4105, 0.0135], ["O", "2a", 0.4155, 0.8289, 0.2747], ["O", "2a", 0.4406, 0.1765, 0.2632]], "relaxed_in": "r²SCAN", "starting_structure": "a guess, made by putting other elements into another crystal's structure, and relaxing or resizing it with learned potentials"}, "ground_state": {"method": "r²SCAN", "program": "dft", "energy_above_hull_meV_per_atom": 15, "magnetic_order": "none"}, "notes_on_the_results": {"notes": ["By Löwdin's projections, Al2's p orbital along the axis of Vzz holds 0.41 electrons, and the two across it 0.41 each on average; Al3's p orbital along the axis of Vzz holds 0.39 electrons, and the two across it 0.42 each on average; Al4's p orbital along the axis of Vzz holds 0.42 electrons, and the two across it 0.40 each on average. These counts move charge from anions to cations, so they compare only between sites with like neighbours, and to about 0.03 electron. In our tests an imbalance of under 0.2 electron followed the gradient poorly.", "Where the asymmetry is near 1, Vzz's sign and axis say little.", "The remaining notes are on the crystal's structure and ground state.", "The crystal lies 15 meV per atom above another structure of this formula, one from the Materials Project in space group P2_1/m."]}, "run_times": {"this_property": ["r²SCAN single point with electric field gradients (28 atoms, 120 k-points): 13 s on 16 vCPUs (AMD EPYC).", "r²SCAN single point (28 atoms, 120 k-points): 20 s on 16 vCPUs (AMD EPYC).", "Together these used 8.8 vCPU-minutes."]}}